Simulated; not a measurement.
{"formula": "V2Fe3Ge2", "space_group": "R3m", "property": "dielectric response", "method": {"name": "r²SCAN perturbation theory, at 0 K", "program": "dft", "known_error": "In our tests against measurements, in r²SCAN, electronic permittivities over 5, in transition metals' compounds, were typically 16% too high (12 crystals), and static ones over 40 were from 6 to 130% too high, the largest worst (8, mostly measured at room temperature)."}, "notes": ["In our tests on crystals that have gaps under 1.5 eV and no Pb or Bi, the electronic permittivity was up to 40% off.", "The indices and the reflectance, at normal incidence, hold well below the gap and above the vibrations, and the polarisability is by Clausius and Mossotti's relation. A single permittivity is a mean over directions, and the single index and the reflectance follow from the mean electronic permittivity. The principal indices are listed lowest first, and the birefringence is their spread.", "Tensors have x along a and y in the plane of a and b, and a Born tensor is that of the atom at its site's listed position, with a row for each direction of the field. An element's sites are numbered in the structure's order.", "The listed frequencies are harmonic, at Γ and transverse, with each degenerate set given once. Stability away from Γ wasn't calculated.", "The static permittivity is for a cell that keeps its shape, so it leaves out any part from a piezoelectric strain.", "The remaining notes are on the crystal's structure and ground state.", "r²SCAN puts the magnetic metals Cr, Fe and Co too low in energy beside many of their compounds, so one that has been made can seem unstable, most of all where that element is among its competing phases.", "In an intermetallic compound, boride, carbide or silicide of a transition metal, the gap in r²SCAN can be too wide as well as too narrow."], "values": {"static_permittivity": 74.3, "electronic_permittivity": 33.3, "ionic_permittivity": 40.9, "refractive_index": 5.77, "principal_refractive_indices": [5.666, 5.825, 5.825], "birefringence": 0.159, "reflectance_below_the_gap": 0.497, "electronic_polarisability_Å3_per_formula_unit": 18.8, "static_permittivity_tensor": [[77.8, 0, 0], [0, 77.8, 0], [0, 0, 67.2]], "electronic_permittivity_tensor": [[33.9, 0, 0], [0, 33.9, 0], [0, 0, 32.1]], "born_charges_e": [{"site": "V1", "mean": 5.97, "tensor": [[5.22, 0, 0], [0, 5.22, 0], [0, 0, 7.46]]}, {"site": "V2", "mean": 7.32, "tensor": [[8.34, 0, 0], [0, 8.34, 0], [0, 0, 5.28]]}, {"site": "Fe1", "mean": -7.74}, {"site": "Fe2", "mean": -7.93, "tensor": [[-8.08, 0, 0], [0, -8.08, 0], [0, 0, -7.62]]}, {"site": "Fe3", "mean": -4.59, "tensor": [[-4.75, 0, 0], [0, -4.75, 0], [0, 0, -4.28]]}, {"site": "Ge1", "mean": 3.72, "tensor": [[4.16, 0, 0], [0, 4.16, 0], [0, 0, 2.84]]}, {"site": "Ge2", "mean": 3.26, "tensor": [[2.86, 0, 0], [0, 2.86, 0], [0, 0, 4.06]]}], "infrared_active_frequencies_cm-1": [163, 210, 211, 243, 248, 264, 270, 288, 301, 313, 317, 330], "permittivity_that_each_adds": [5.0, 1.59, 0.03, 5.69, 7.32, 10.6, 1.02, 1.21, 4.89, 1.47, 1.82, 0.31], "other_optical_frequencies_cm-1": [], "highest_polar_longitudinal_frequency_cm-1": 398}, "structure": {"cell": {"a": 3.95, "c": 19.143}, "sites": [["V", "3a", 0, 0, 0], ["V", "3a", 0, 0, 0.4904], ["Fe", "3a", 0, 0, 0.1227], ["Fe", "3a", 0, 0, 0.6177], ["Fe", "3a", 0, 0, 0.8707], ["Ge", "3a", 0, 0, 0.2522], ["Ge", "3a", 0, 0, 0.7414]], "relaxed_in": "r²SCAN", "starting_structure": "a calculated one from the Open Quantum Materials Database"}, "ground_state": {"method": "r²SCAN", "program": "dft", "energy_above_hull_meV_per_atom": 86, "magnetic_order": "none"}, "notes_on_the_results": {"notes": ["Of the 40.9 that the ions add to the mean permittivity, 10.6 comes from the vibration at 264 cm⁻¹ (kinetic energy 50% Fe and 43% V), 7.32 from that at 248 cm⁻¹ (49% V, 39% Fe and 11% Ge) and 5.69 from that at 243 cm⁻¹ (66% V and 32% Ge). The lowest vibration that adds 0.1 or more is at 163 cm⁻¹ (62% Ge and 30% Fe), and adds 5.00. The polar vibrations' mean frequency, weighted by what each adds and taken over inverse squares, is 240 cm⁻¹.", "The lowest optical vibration's kinetic energy is 62% Ge and 30% Fe, and the highest one's 91% Fe."]}, "run_times": {"this_property": ["r²SCAN DFPT Γ-point phonons, permittivity and Born charges with their ground state (7 atoms, 256 k-points, 256-point k-mesh for the field's response in a reduced basis): 8.3 min on 16 vCPUs (AMD EPYC)."]}}